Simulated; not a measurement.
{"formula": "Zr6O11", "space_group": "Pmm2", "property": "Seebeck coefficient against doping and temperature", "of": {"carriers": "electrons"}, "method": {"name": "Boltzmann equation at a constant relaxation time, on r²SCAN's bands with spin–orbit coupling", "program": "The DFT code and BoltzTraP2 26.3.1", "known_error": "In our tests on 18 doped crystals with gaps under 1 eV in r²SCAN, it missed 76 measured coefficients by 24 μV/K in the median, and nine in ten by under 100. Our checks add no k-points between the lines that a note describes, so a value can occasionally be off by several times what they show, above all where many bands cross near an edge, as in a supercell."}, "notes": ["Each mass is that of one parabolic band with as many electrons and the same conductivity or Seebeck coefficient. Those are of the electrons alone, and count the undoped crystal's own among them.", "While one sign of carrier conducts, the coefficient depends on how the relaxation time changes with energy, and not on its length. The second set of values has scattering in proportion to the density of states, which in doped crystals missed measurements by more, nearly always falling short, and sometimes had the wrong sign.", "The highest power factor is sought among the dopings of 10¹⁷ to 10²¹ per cm³ that give the coefficient the carriers' own sign, and leave the Fermi level within 0.5 eV of the gap.", "Doping only moves the Fermi level in the static crystal's bands, which is crude at 10²¹ per cm³. Phonon drag and polarons are left out, and whether the crystal can be so doped or so heated isn't calculated."], "caution": "Some of these results are doubtful; see the notes after them.", "structure": {"cell": {"a": 3.587, "b": 3.604, "c": 15.612}, "sites": [["Zr", "1a", 0, 0, 0], ["Zr", "1a", 0, 0, 0.3313], ["Zr", "1a", 0, 0, 0.6645], ["Zr", "1d", 0.5, 0.5, 0.1665], ["Zr", "1d", 0.5, 0.5, 0.4969], ["Zr", "1d", 0.5, 0.5, 0.8319], ["O", "1b", 0, 0.5, 0.0655], ["O", "1b", 0, 0.5, 0.2337], ["O", "1b", 0, 0.5, 0.3972], ["O", "1b", 0, 0.5, 0.5641], ["O", "1b", 0, 0.5, 0.7311], ["O", "1b", 0, 0.5, 0.8984], ["O", "1c", 0.5, 0, 0.1046], ["O", "1c", 0.5, 0, 0.4311], ["O", "1c", 0.5, 0, 0.5989], ["O", "1c", 0.5, 0, 0.7669], ["O", "1c", 0.5, 0, 0.9351]], "relaxed_in": "r²SCAN", "starting_structure": "a calculated one from the Alexandria database"}, "values": {"net_doping_per_cm3": [1e+18, 1e+19, 1e+20, 1e+21], "seebeck_coefficient_microvolt_per_K": {"300 K": [-596, -398, -204, -43], "600 K": [-506, -461, -266, -80], "900 K": [-50, -308, -298, -110]}, "seebeck_coefficient_with_scattering_by_density_of_states_microvolt_per_K": {"300 K": [-564, -366, -178, -54], "600 K": [-421, -446, -254, -81], "900 K": [38, -244, -287, -98]}, "seebeck_coefficient_by_axis_microvolt_per_K": {"a": {"300 K": [-607, -409, -215, -51], "600 K": [-465, -474, -280, -89], "900 K": [-7, -288, -310, -119]}, "b": {"300 K": [-587, -389, -194, -31], "600 K": [-554, -448, -251, -66], "900 K": [-117, -335, -283, -96]}, "c": {"300 K": [null, null, null, null], "600 K": [null, null, null, null], "900 K": [null, null, null, null]}}, "conductivity_over_relaxation_time_1e18_per_ohm_m_s": {"300 K": [0.016, 0.16, 1.5, 11], "600 K": [0.017, 0.14, 1.3, 11], "900 K": [0.13, 0.18, 1.2, 10]}, "conductivity_over_relaxation_time_by_axis_1e18_per_ohm_m_s": {"a": {"300 K": [0.022, 0.22, 2.2, 20], "600 K": [0.027, 0.21, 2.1, 19], "900 K": [0.24, 0.3, 2.0, 19]}, "b": {"300 K": [0.025, 0.25, 2.4, 14], "600 K": [0.024, 0.2, 1.9, 14], "900 K": [0.15, 0.23, 1.6, 12]}, "c": {"300 K": [null, null, null, null], "600 K": [null, null, null, null], "900 K": [4.3e-05, null, null, null]}}, "undoped_seebeck_coefficient_microvolt_per_K": {"300 K": -2, "600 K": 4, "900 K": -8}, "undoped_seebeck_coefficient_with_scattering_by_density_of_states_microvolt_per_K": {"300 K": 254, "600 K": 166, "900 K": 77}, "undoped_seebeck_coefficient_by_axis_microvolt_per_K": {"a": {"300 K": 318, "600 K": 121, "900 K": 35}, "b": {"300 K": -526, "600 K": -194, "900 K": -76}, "c": {"300 K": null, "600 K": 683, "900 K": 339}}, "undoped_conductivity_over_relaxation_time_1e18_per_ohm_m_s": {"300 K": 7.5e-06, "600 K": 0.01, "900 K": 0.13}, "undoped_conductivity_over_relaxation_time_by_axis_1e18_per_ohm_m_s": {"a": {"300 K": 1.4e-05, "600 K": 0.019, "900 K": 0.24}, "b": {"300 K": 8.5e-06, "600 K": 0.011, "900 K": 0.15}, "c": {"300 K": 2.3e-09, "600 K": 3.1e-06, "900 K": 4.6e-05}}, "undoped_carriers_of_each_sign_per_cm3": {"300 K": 230000000000000.0, "600 K": 3.6e+17, "900 K": 5.3e+18}, "fermi_level_above_the_conduction_band_bottom_eV": {"300 K": [-0.12, -0.06, 0.01, 0.15], "600 K": [-0.29, -0.17, -0.05, 0.15], "900 K": [-0.34, -0.28, -0.11, 0.13]}, "conductivity_mass_in_electron_masses": {"300 K": [1.8, 1.8, 1.8, 2.5], "600 K": [2.1, 2.1, 2.1, 2.6], "900 K": [2.3, 2.3, 2.3, 2.7]}, "seebeck_mass_in_electron_masses": {"300 K": [2.2, 2.2, 2.1, 1.4], "600 K": [1.8, 1.8, 1.8, 1.4], "900 K": [1.6, 1.6, 1.6, 1.3]}, "highest_power_factor_over_relaxation_time_1e10_W_per_m_K2_s": {"300 K": 6.6, "600 K": 12, "900 K": 15}, "doping_at_that_power_factor_per_cm3": {"300 K": 2e+20, "600 K": 3e+20, "900 K": 4e+20}, "seebeck_coefficient_at_that_power_factor_microvolt_per_K": {"300 K": -167, "600 K": -176, "900 K": -178}, "gap_of_these_bands_eV": 0.67}, "ground_state": {"method": "r²SCAN", "program": "dft", "energy_above_hull_meV_per_atom": 82, "magnetic_order": "none"}, "notes_on_the_results": {"notes": ["The undoped crystal's own electrons and holes change the coefficient by 10 μV/K or more up to 10¹⁸ per cm³ at 600 K and up to 10¹⁹ at 900 K, and the second set's often at heavier doping and lower temperature too. Those values hang on the gap, and on giving electrons and holes the same relaxation time. r²SCAN usually makes a gap too narrow. HSE06 gives these bands a gap of 1.15 eV.", "The bands have a gap of 0.67 eV, against a gap of 0.68 eV without spin–orbit coupling.", "The sums count the calculated bands' states within 1.2 eV of the band edges, with BoltzTraP2's limit on the Fermi function's argument (fd._FD_XMAX) set to 60. For the second set, our script finds the mean squared velocity at each energy in bins of 0.005 meV, on up to eight randomly shifted k-meshes.", "BoltzTraP2 interpolated the bands from 540 k-points that symmetry leaves distinct, and misses further points near the edges by about 1 meV. The crystal's lattice planes lie up to 15.6 Å apart, so each k-point near a band edge was put on a line of 16 across the zone, at right angles to those planes. As a check, the sums were repeated with lines of half as many, and with a Fourier series that is smoother from one line to the next, each time with other random shifts. That changes the given tables of Seebeck coefficients and conductivities by 5% or less, with a coefficient's size taken as at least 86 μV/K and at most 500. Any that it changes by over 5%, or doesn't give, is null, as is an axis's coefficient wherever its conductivity is. So is any mass or power factor that rests on one, or itself changes by over 10%, or whose best doping isn't settled.", "The undoped values hang on the gap, and the coefficient above all on the assumption that electrons and holes have the same relaxation time. At 300 and 900 K the two sets disagree even in its sign, so the bands alone don't settle it. At 300 K they hold only for a perfect crystal, since a real one's defects can outnumber so few carriers.", "The values without an axis are for grains of all orientations side by side. It can conduct under 5% as well along c as it does at best, so the coefficient there is of little use, and a few carriers of the other sign can set it.", "The remaining notes are on the crystal's structure and ground state.", "Learned potentials relaxed some other structures of this formula and put them higher, and DFT didn't calculate them, so one may still be lower.", "At its size, the gap in r²SCAN is typically 20 to 40% too narrow, by our tests, and can be under half the real one."]}, "run_times": {"this_property": ["r²SCAN+SOC single point with band energies, 3 runs (17 atoms, 98 k-points): from 21 s (bands at 11 k-points) to 53 s (bands at 120 k-points) on 16 vCPUs (AMD EPYC), summing to 1.7 min.", "r²SCAN+SOC single point with band energies, 2 runs (17 atoms, 98 k-points, bands at 205 k-points): 3.1 to 4.8 min each on 16 vCPUs (Intel Xeon).", "BoltzTraP2, band interpolation and Boltzmann transport, 3 runs (17 atoms, 18 bands): from 11 s (299 irreducible k-points) to 32 s (540 irreducible k-points) on 4 vCPUs (AMD EPYC), summing to 72 s.", "Together these used 2.6 vCPU-hours."]}}